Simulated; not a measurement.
{"formula": "BaPrMn2O5", "space_group": "P4/mmm", "property": "magnetic ground state among collinear orders", "method": {"name": "r²SCAN", "program": "our DFT code", "known_error": "On oxides and halides that come out as metals without a U in our tests, it told rightly whether a magnet has a net moment or is an antiferromagnet in 25 of 44, and gave moments to 32 of 38 that have no magnetic order. Its competing phases and elements may have used any of our builds. Put on one zero, their energies agreed within 0.13 meV per atom in nine of ten, but about one magnetic run in fifty ended in another state."}, "notes": ["The moments are spins alone, and a site's is that within a sphere whose radius is about 0.4 of its atom's shortest bond.", "A label such as O2 counts that element's sites, in the structure's order.", "Pr is calculated as trivalent, with its 4f electrons held in the core, so their moment and levels are left out. Its PAW file is pslibrary's, regenerated with an added f projector that was set by agreement with VASP.", "Plain r²SCAN's moments in the antiferromagnetic metals that we tested were about right where the measured ones are large, but 1 to 2 μB too high where those are about 2 μB or less. Plain r²SCAN also gives moments, small or large, to many metals that have no magnetic order.", "Without a U, r²SCAN can turn an insulating oxide or halide with moments into a metal."], "caution": "Some of these results are doubtful; see the notes after them.", "structure": {"cell": {"a": 3.98, "c": 7.656}, "sites": [["Ba", "1a", 0, 0, 0], ["Pr", "1b", 0, 0, 0.5], ["Mn", "2h", 0.5, 0.5, 0.2601], ["O", "1c", 0.5, 0.5, 0], ["O", "4i", 0, 0.5, 0.2998]], "relaxed_in": "r²SCAN", "starting_structure": "a calculated one from the Materials Project"}, "values": {"magnetic_order_without_4f_moments": "antiferromagnetic", "kind_of_order_is_decided_in_this_method": true, "net_moment_without_4f_moments_μB_per_formula_unit": 0.0, "site_moments_without_4f_moments_μB": {"Mn": [3.53, -3.53], "O2": [0.04, -0.04]}, "list_of_orders": [{"order": "the ground state's order (spins opposed in all of the Mn–Mn pairs at 3.75 Å, none at 3.98 Å and all at 4.03 Å)", "energy_meV_per_magnetic_atom": -129}, {"order": "spins opposed in none of the Mn–Mn pairs at 3.75 Å, none at 3.98 Å and all at 4.03 Å", "energy_meV_per_magnetic_atom": -71}, {"order": "spins opposed in all of the Mn–Mn pairs at 3.75 Å, none at 3.98 Å and none at 4.03 Å", "energy_meV_per_magnetic_atom": -65}, {"order": "spins opposed in all of the Mn–Mn pairs at 3.75 Å, half at 3.98 Å and all at 4.03 Å", "energy_meV_per_magnetic_atom": -65}, {"order": "parallel spins", "energy_meV_per_magnetic_atom": 0}, {"order": "spins opposed in all of the Mn–Mn pairs at 3.75 Å, all at 3.98 Å and all at 4.03 Å", "energy_meV_per_magnetic_atom": 73}]}, "ground_state": {"method": "r²SCAN", "program": "our DFT code", "energy_above_hull_meV_per_atom": 0}, "notes_on_the_results": {"notes": ["By their coarse meshes of k-points, the list's energies can be several meV off.", "Spins are opposed in all of the Mn–Mn pairs at 3.67 Å and in 1/5 at 3.98 Å. The spins form alternating (001) layers, 3.7 to 4.0 Å apart. The pairs that O bridges at over 140° are Mn–O–Mn at 3.98 Å (163 to 180°), 1/5 opposed.", "This is the lowest state found from 12 collinear starts. The list's distances and energies, per Mn, are from rougher runs with fewer k-points, on the structure relaxed from parallel spins. With the two compared states relaxed and with the full k-points, this state lies 138 meV per Mn below parallel spins. The list leaves out further states, from −24 up.", "The Mn ions lie on a symmetry axis and, by a rough count from the net moment, may have their d level partly filled, and no run started from a Jahn–Teller distortion that alternates from ion to ion. So r²SCAN could have missed a gap that needs such a distortion, or an order of the orbitals or charges."]}}